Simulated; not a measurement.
{"formula": "ZnGeO3", "space_group": "R3c", "property": "phonon spectrum", "method": {"name": "harmonic phonons by finite displacements in r²SCAN", "program": "The DFT code for the forces and phonopy 4.13 for the interpolation, with our own scripts for the force constants and sums", "known_error": "In our tests of r²SCAN on insulators without moments, the highest optical frequency at Γ, without any longitudinal shift, was typically 1.3% from the measured one (91 crystals) and the entropy at 298 K 1.2% (62), with nine in ten within about 6 and 4%, but one soft polar mode was 30% too low."}, "notes": ["The force constants are from frozen waves at 8 distinct wavevectors, on a superlattice that is at least 14 Å across.", "The LO–TO splitting is from Born charges and ε∞ found by perturbation theory with r²SCAN.", "The sums over the modes are given whether or not the crystal survives to each temperature, and leave out anharmonicity and thermal expansion.", "An instability between the calculated wavevectors could be missed, as could a weak one to a uniform strain.", "The Debye temperature is that of a Debye spectrum with the same mean frequency, and can lie far from the usual one, which rests on the sound waves.", "The dispersion's lines are in the reciprocal axes of the conventional cell, and run from Γ up to the wave that doubles the primitive cell. A point with * is interpolated, which is least sure for the lowest branches, and can make a real mode imaginary. At ζ = 0 the longitudinal modes have their shift for that direction.", "Wavevectors q are in the reciprocal axes of the conventional cell.", "The remaining notes are on the crystal's structure and ground state.", "The gap of an oxide of Zn, Cd, In or tetravalent Sn in r²SCAN is often half the real one."], "values": {"has_imaginary_modes": false, "highest_frequency_cm-1": 751, "optical_frequencies_at_gamma_cm-1": [126, 145, 189, 189, 221, 221, 266, 266, 269, 290, 290, 333, 333, 345, 421, 421, 462, 482, 494, 494, 569, 574, 574, 606, 693, 693, 751], "frequencies_at_zone_boundary_cm-1": {"q = (1/2, 0, 1/2)": [107, 107, 134, 134, 161, 161, 223, 223, 252, 252, 277, 277, 312, 312, 330, 330, 397, 397, 448, 448, 512, 512, 562, 562, 589, 589, 648, 648, 748, 748], "q = (0, 1/2, 1)": [107, 119, 140, 147, 174, 180, 194, 200, 205, 267, 271, 281, 303, 325, 345, 357, 369, 431, 459, 478, 489, 529, 541, 575, 598, 618, 648, 664, 712, 733], "q = (0, 0, 3/2)": [126, 126, 132, 132, 132, 132, 259, 259, 267, 267, 267, 267, 308, 308, 308, 308, 444, 444, 480, 480, 480, 480, 546, 546, 632, 632, 632, 632, 739, 739]}, "dispersion_cm-1": {"(ζ, 0, 0)": {"ζ = 0": [0, 0, 0, 126, 145, 189, 191, 221, 223, 266, 269, 286, 290, 298, 333, 336, 345, 421, 462, 470, 482, 494, 569, 574, 574, 606, 646, 693, 746, 751], "ζ = 3/4": [105, 114, 118, 153, 156, 171, 202, 231, 248, 259, 262, 298, 299, 318, 333, 340, 389, 417, 449, 484, 517, 524, 535, 555, 597, 605, 646, 660, 734, 742], "ζ = 3/2": [107, 119, 140, 147, 174, 180, 194, 200, 205, 267, 271, 281, 303, 325, 345, 357, 369, 431, 459, 478, 489, 529, 541, 575, 598, 618, 648, 664, 712, 733]}, "(ζ, ζ, 0)": {"ζ = 0": [0, 0, 0, 126, 145, 189, 191, 221, 223, 266, 269, 286, 290, 298, 333, 336, 345, 421, 462, 470, 482, 494, 569, 574, 574, 606, 646, 693, 746, 751], "ζ = 1/3*": [108, 114, 138, 146, 159, 164, 187, 219, 246, 263, 265, 290, 308, 316, 349, 362, 378, 391, 450, 469, 501, 522, 542, 564, 599, 611, 643, 654, 735, 737], "ζ = 1/2": [107, 119, 140, 147, 174, 180, 194, 200, 205, 267, 271, 281, 303, 325, 345, 357, 369, 431, 459, 478, 489, 529, 541, 575, 598, 618, 648, 664, 712, 733]}, "(0, 0, ζ)": {"ζ = 0": [0, 0, 0, 126, 174, 189, 189, 221, 221, 266, 266, 290, 290, 333, 333, 345, 421, 421, 453, 462, 494, 494, 498, 569, 574, 574, 693, 693, 727, 751], "ζ = 3/4*": [72, 72, 122, 125, 169, 169, 176, 241, 241, 271, 271, 292, 292, 325, 330, 330, 437, 437, 439, 457, 507, 507, 520, 562, 583, 583, 676, 676, 732, 746], "ζ = 3/2": [126, 126, 132, 132, 132, 132, 259, 259, 267, 267, 267, 267, 308, 308, 308, 308, 444, 444, 480, 480, 480, 480, 546, 546, 632, 632, 632, 632, 739, 739]}}, "density_of_states": {"bin_width_cm-1": 40, "percent_of_modes": [0, 1, 7, 8, 8, 6, 9, 8, 8, 3, 3, 6, 5, 7, 6, 3, 6, 0, 6]}, "mean_frequency_cm-1": 380, "mean_frequency_by_element_cm-1": {"Zn": 188, "Ge": 273, "O": 480}, "debye_temperature_of_the_mean_frequency_K": 730, "widest_gap_cm-1": 19, "branch_groups": [{"branches": 28, "range_cm-1": [0, 693], "kinetic_energy_percent": {"O": 58, "Zn": 21, "Ge": 21}}, {"branches": 2, "range_cm-1": [712, 751], "kinetic_energy_percent": {"O": 95}}], "zero_point_energy_meV_per_atom": 70.8, "vibrational_free_energy_meV_per_atom": {"50 K": 71, "100 K": 70, "200 K": 62, "298 K": 48, "600 K": -31, "1000 K": -191}, "vibrational_entropy_J_per_K_mol_atoms": {"50 K": 0.7, "100 K": 3.5, "200 K": 10.7, "298 K": 17.3, "600 K": 32.1, "1000 K": 44.2}, "isochoric_heat_capacity_J_per_K_mol_atoms": {"50 K": 2.0, "100 K": 6.7, "200 K": 14.3, "298 K": 18.6, "600 K": 23.0, "1000 K": 24.2}, "isochoric_specific_heat_at_298_K_J_per_g_K": 0.499, "mean_on_site_force_constant_N_per_m": {"Zn": 175, "Ge": 381, "O": 243}, "rms_displacement_along_one_axis_at_298_K_Å": {"Zn": 0.074, "Ge": 0.053, "O": 0.068}, "rms_displacement_along_one_axis_at_0_K_Å": {"Zn": 0.041, "Ge": 0.032, "O": 0.051}, "rms_displacement_by_axis_at_298_K_Å": {"Zn": {"c": 0.089, "perpendicular to c": 0.065}, "Ge": {"c": 0.055, "perpendicular to c": 0.052}, "O": {"c": 0.073, "perpendicular to c": 0.065}}}, "structure": {"cell": {"a": 5.016, "c": 13.051}, "sites": [["Zn", "6a", 0, 0, 0], ["Ge", "6a", 0, 0, 0.2238], ["O", "18b", 0.0542, 0.345, 0.2967]], "relaxed_in": "r²SCAN", "starting_structure": "a calculated one from the Open Quantum Materials Database"}, "ground_state": {"method": "r²SCAN", "program": "dft", "energy_above_hull_meV_per_atom": 81, "magnetic_order": "none"}, "notes_on_the_results": {"notes": ["The optical frequencies at Γ are without the shift of the longitudinal modes, which takes none above the highest.", "The zone's boundary is listed only where a wave doubles the cell. The softest mode there has 82% of its kinetic energy on Zn and 14% on Ge, and moves the atoms mostly along c. Zn moves furthest.", "The remaining notes are on the crystal's structure and ground state.", "Another structure of this formula, one from the Materials Project in space group R-3, lies 65 meV per atom below the crystal."]}, "run_times": {"this_property": ["r²SCAN single point (10 atoms, 8×8×8 k-mesh): 15 s on 4 vCPUs (AMD EPYC).", "r²SCAN single point, 105 runs: from 9 s (10 atoms, 8×8×8 k-mesh) to 75 s (40 atoms, 128 k-points) on 16 vCPUs (AMD EPYC), summing to 62 min.", "r²SCAN DFPT permittivity and Born charges with their ground state (10 atoms, 162 k-points, further k-points of its own for the field's response): 9 s on 16 vCPUs (AMD EPYC).", "phonopy, phonon spectrum and thermal properties from given force constants (10 atoms): 4 s on 4 vCPUs (AMD EPYC).", "phonopy, phonon density of states from given force constants (10 atoms): 3 s on 4 vCPUs (AMD EPYC).", "phonopy, phonon dispersion from given force constants (10 atoms): 2 s on 4 vCPUs (AMD EPYC).", "Together these used 17 vCPU-hours."]}}